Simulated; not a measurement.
{"formula": "Mn2Fe3Zn", "space_group": "P4/mmm", "property": "relaxed structure and formation energy", "method": {"name": "r²SCAN", "program": "dft", "known_error": "On magnetic metals in our tests, it missed measured formation enthalpies by 0.08 eV per atom and volumes by 2% on average. Its competing phases and elements may have used any of our builds. Put on one zero, their energies agreed within 0.13 meV per atom in nine of ten, but about one magnetic run in fifty ended in another state."}, "notes": ["A learned potential took the relaxation's first steps, and DFT finished it. No distortion of lower symmetry was looked for, except any that an order of spins or orbitals brings, so the crystal may be unstable against one.", "The hull is built from a list of measured and predicted phases of these elements, in the same method. Most of those were relaxed by a learned potential and then loosely by DFT, which in a few left the potential's cell as it was.", "In our tests the cohesive energies of 22 transition metals missed by 0.4 eV per atom on average, and a compound carries its elements' errors in proportion.", "The states at the Fermi level are averaged over about 0.1 eV.", "A label such as Fe1 counts that element's sites, in the structure's order.", "The formation energy is relative to antiferromagnetic δ-Mn (lower in r²SCAN than its usual form), ferromagnetic bcc Fe and hcp Zn.", "Our list of phases has no other structure of this formula, so none was compared.", "r²SCAN puts the magnetic metals Cr, Fe and Co too low in energy beside many of their compounds, so one that has been made can seem unstable, most of all where that element is among its competing phases. In our tests, the formation energies of CoSb, Co₂P, Zr₂Co, HfCo₂, FeGe, FeSi and Cr₃Si lay about 0.1 to 0.2 eV per atom above measured ones, but those of Pt's alloys with Cr or Fe (CrPt₃, FePt, FePt₃ and Fe₃Pt) lay about as far below.", "r²SCAN can give a metal moments that are too large, or that the real one lacks, and can choose the wrong order.", "r²SCAN's large moments on Mn made several metals' volumes over 5% too large in our tests."], "caution": "Some of these results are doubtful; see the notes after them.", "structure": {"cell": {"a": 2.583, "c": 11.561}, "sites": [["Mn", "2g", 0, 0, 0.1667], ["Fe", "1c", 0.5, 0.5, 0], ["Fe", "2h", 0.5, 0.5, 0.3338], ["Zn", "1b", 0, 0, 0.5]], "relaxed_in": "r²SCAN", "before_relaxation": {"source": "a calculated one from the Alexandria database", "space_group": "P4/mmm", "cell": {"a": 2.519, "c": 10.878}, "sites": [["Mn", "2g", 0, 0, 0.1621], ["Fe", "1c", 0.5, 0.5, 0], ["Fe", "2h", 0.5, 0.5, 0.3224], ["Zn", "1b", 0, 0, 0.5]]}}, "values": {"formation_energy_eV_per_atom": 0.086, "energy_above_hull_meV_per_atom": 132, "cohesive_energy_eV_per_atom": 3.57, "band_gap_eV": 0.0, "states_at_fermi_level_per_eV_per_atom": 0.45, "unenhanced_sommerfeld_coefficient_mJ_per_K2_per_mol_of_atoms": 1.07, "density_g_per_cm3": 7.38, "volume_Å3_per_atom": 12.85, "magnetic_order": "ferrimagnetic", "kind_of_order_is_decided_in_this_method": true, "net_moment_μB_per_formula_unit": 2.67, "dimensions_of_bonding": 3, "is_polar": false, "nearest_neighbours_Å": {"Fe–Fe": 2.58, "Mn–Mn": 2.58, "Zn–Zn": 2.58}, "neighbours": {"Mn": "4 Mn at 2.58 Å and 8 Fe (4 at 2.65 and 4 at 2.66 Å) [cuboctahedron]", "Fe1": "4 Fe at 2.58 Å and 8 Mn at 2.65 Å [cuboctahedron]", "Fe2": "4 Fe at 2.58 Å, 4 Zn at 2.65 Å and 4 Mn at 2.66 Å [cuboctahedron]", "Zn": "4 Zn at 2.58 Å and 8 Fe at 2.65 Å [cuboctahedron]"}, "shortest_distances_of_other_pairs_Å": {"Mn–Zn": 3.85}, "lowest_mixture_of_other_formulas": [{"formula": "Mn2Zn", "space_group": "I4/mmm", "share_of_atoms": 0.5, "formation_energy_eV_per_atom": -0.093, "structure_is_from": "our own calculations"}, {"formula": "Fe", "share_of_atoms": 0.5}], "energy_above_that_mixture_meV_per_atom": 132}, "notes_on_the_results": {"notes": ["In its magnetic order, a distortion shifts atoms by up to 0.02 Å, which is averaged out in the structure that is given."]}, "run_times": {"relaxation_and_ground_state": ["The learned potential PET-OMat, first guess at the structure, which DFT may not use (6 atoms): 11 s on 4 vCPUs (AMD EPYC).", "r²SCAN single point, 17 runs (spin-polarised): from 9 s (6 atoms, 243 k-points) to 35 s (6 atoms, 1,176 k-points) on 4 vCPUs (AMD EPYC), summing to 5.2 min.", "r²SCAN single point, 14 runs (spin-polarised): from 5 s (12 atoms, 288 k-points, light settings) to 21 s (12 atoms, 600 k-points) on 16 vCPUs (AMD EPYC), summing to 2.7 min.", "r²SCAN relaxation, 5 runs (spin-polarised): from 14 s (6 atoms, 576 k-points, 8 steps) to 66 s (12 atoms, 252 k-points, 21 steps) on 16 vCPUs, summing to 3.0 min.", "r²SCAN single point (12 atoms, 288 k-points, spin-polarised, light settings): 2.2 min on 4 vCPUs (AMD EPYC).", "r²SCAN single point with band energies (6 atoms, 1,176 k-points, bands at 255 k-points, spin-polarised): 19 s on 16 vCPUs (AMD EPYC).", "Together these used 2.1 vCPU-hours."]}}